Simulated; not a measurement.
{"formula": "MgCdS2", "space_group": "P3m1", "property": "elastic stiffness", "method": {"name": "r²SCAN, from the stresses under strains of about 1% with the atoms relaxed, at 0 K", "program": "dft", "known_error": "In our tests of r²SCAN on semiconductors and insulators without moments, the bulk modulus was typically 6% from the measured one (167 crystals), and the shear modulus 4%, mostly too high (57)."}, "notes": ["The constants are the independent ones, in Voigt's notation, with x along a and y in the plane of a and b.", "The first three moduli are a polycrystal's, as Hill's means of Reuss's and Voigt's bounds, and they give the sound speeds and the Debye temperature. The hydrostatic bulk modulus is a single crystal's, in the limit of zero pressure. The minimum conductivity is Cahill's estimate of what vibrations alone would carry in the same solid fully disordered, at high temperature, and isn't the crystal's.", "An elastically stable crystal can still have unstable vibrations.", "The remaining notes are on the crystal's structure and ground state.", "The gap in r²SCAN is typically 20 to 30% too narrow, by our tests."], "structure": {"cell": {"a": 4.093, "c": 6.627}, "sites": [["Mg", "1a", 0, 0, 0], ["Cd", "1b", "1/3", "2/3", 0.4938], ["S", "1a", 0, 0, 0.6296], ["S", "1b", "1/3", "2/3", 0.1094]], "relaxed_in": "r²SCAN", "starting_structure": "a calculated one from the Open Quantum Materials Database"}, "values": {"bulk_modulus_GPa": 59.8, "shear_modulus_GPa": 18.6, "young_modulus_GPa": 50.5, "poisson_ratio": 0.36, "elastically_stable": true, "elastic_constants_GPa": {"C11": 85.9, "C12": 50.3, "C13": 43.1, "C33": 93.4, "C44": 16.7, "C14": 0.0}, "density_g_per_cm3": 3.47, "hydrostatic_bulk_modulus_GPa": 59.8, "bulk_modulus_bounds_GPa": [59.8, 59.8], "shear_modulus_bounds_GPa": [18.3, 18.8], "universal_anisotropy_index": 0.13, "bulk_over_shear_modulus": 3.22, "young_moduli_along_x_y_z_GPa": [52.0, 52.0, 66.1], "linear_compressibilities_along_x_y_z_per_TPa": [5.59, 5.59, 5.55], "longitudinal_sound_speed_km_per_s": 4.94, "transverse_sound_speed_km_per_s": 2.31, "mean_sound_speed_km_per_s": 2.61, "debye_temperature_K": 269, "minimum_lattice_thermal_conductivity_W_per_m_K": 0.64}, "ground_state": {"method": "r²SCAN", "program": "dft", "energy_above_hull_meV_per_atom": 16, "magnetic_order": "none"}, "run_times": {"this_property": ["r²SCAN relaxation in a fixed cell for the elastic constants, 4 runs (4 atoms, 240 k-points): from 16 s (3 steps) to 17 s (4 steps) on 4 vCPUs (AMD EPYC), summing to 65 s."]}}